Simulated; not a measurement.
{"pair": "Sn–Re", "atomic_numbers": [50, 75], "series": ["Short-range repulsion between Sn and another atom", "Short-range repulsion between Re and another atom"], "about": "The energy of two neutral atoms as they're pushed together, over that of the separate atoms in the same method. It sets how an ion scatters and slows in plasma etching, sputtering and implantation. Each value is that of the lowest electronic state found with the nuclei at rest. A real collision can be too fast to stay in that state, and can eject electrons, and in a solid the neighbours change the last few eV.", "method": "All-electron calculations in PySCF, spin-unrestricted, with scalar relativity (spin-free X2C), Gaussian nuclei, density fitting and no spin–orbit coupling. The basis is Dyall's uncontracted all-electron triple-zeta one, to which we added even-tempered diffuse functions, and d and f functions in its gaps. It has no counterpoise correction. Of the functionals, r²SCAN is the main one, and only ωB97M-V has a term for dispersion.", "search": "At each distance r²SCAN searched the spins and the numbers of filled σ, π, δ and φ orbitals, in the like double-zeta basis, with real orbitals and the symmetry C2v. It moved one electron at a time, tried the neighbouring distances' configurations and orbitals, and tried opposite spins on the two atoms. The other methods ranked up to twelve of its configurations within 2 eV of its lowest, in that basis. Its own lowest few and each of theirs were then run in the triple-zeta basis, where each method gives its lowest. They all start from r²SCAN's orbitals, so they can miss a state that it puts higher or lacks, as where Hartree–Fock would part the two spins further, or slide into another of the same symmetry. No solution's stability was tested, so one may be a saddle point, and too high. For each free atom, up to eight within 2 eV were run in every method. A d-block atom was also run from every high-spin filling of its s and d orbitals, and of their hybrids. Under about 100 eV, Hartree–Fock then made a like search of its own for the pair, and gives the lower of its two results. MP2 and CCSD(T) weren't run on that search's states.", "correlated_methods": "CCSD(T) is unrestricted MP2 in the triple-zeta basis, plus the difference between CCSD(T) and MP2 in the double-zeta one, without its highest empty orbitals. For the pair it's the lowest over the configurations that are lowest in r²SCAN, ωB97M-V or MP2. A run with an amplitude over 0.6 has broken down, and isn't counted, for the pair or for an atom. CCSD(T) also needs the same Hartree–Fock determinant in both bases. So under 100 eV it isn't given where a jump in the difference between their MP2 correlation energies suggests otherwise, as at about 0.2% of points. MP2 and CCSD(T) correlate the outer 21 of the 125 electrons, and are given only at distances where a gap still lies between those and the rest. In MP2 tests of four heavy pairs that freeze shallow shells, that raised the repulsion by up to 4% at 20 to 110 eV, and by up to 16% at a few eV.", "formulas": "ZBL, Kr–C and Molière aren't calculations of this pair. They're the general screened Coulomb formulas that simulators of sputtering and implantation use, with the last two on Firsov's screening length, as in SDTrimSP's manual (Mutzke et al., report IPP 2019-02).", "numerical_checks": "A sample of 89 pairs was searched again, about twice as widely. Atoms with open d shells are the hardest to search, and there is one such atom in 39 of those pairs, and two in 14. Of the sample's 1845 distances, the second search was over 0.05 eV lower at 5 (at worst by 0.08 eV, for Mg–La at 2.2 Å, or 4% of its energy of 2.11 eV), and the first at 4 (at worst by 0.12 eV, for Br–Zr at 2 Å, or 7.1% of its energy of -1.67 eV). At 24 test geometries of 12 pairs, a much finer grid, exact integrals on the same density, and dropping fewer nearly dependent functions each moved r²SCAN's repulsion by at most 0.004 eV, and at most 0.7%.", "lab_check": "This sort of pair hasn't been checked against measurements, which we have only for pairs of noble gases. Pairs of noble gases missed our check against 26 curves of 14 pairs, which were fitted to the scattering of fast beams between 1954 and 1974, and mostly come from one review (Leonas, Sov. Phys. Usp. 15, 266 (1973)). At the middles of those curves, from 0.4 to 78 eV, r²SCAN's closest approach is off by a mean 5.4% (the mark was 5%, the signed mean is +3.7% and the worst 13%), CCSD(T)'s by 5.4% and the ZBL formula's by 9.7%. In its changes between pairs, of a mean 0.61 Å, r²SCAN is off by 21% (the mark was a third), with the right sign in 219 of the 222 over 0.1 Å.", "doubts": ["All the methods lack spin–orbit coupling, which is strong in Re. In rough tests of six pairs with W, Pt, Pb or Bi (smeared r²SCAN without spin, in the double-zeta basis), it raised the repulsion by 8 to 48% at 2 to 5 eV, and moved it by up to 5% near 35 eV, and by at most 0.6% over 200 eV. So the last few eV are probably too low, and the free atom's spin needn't be the real one's."], "free_atoms_in_r²SCAN": {"Sn": {"spin": 2, "highest_filled_level_eV": -4.41}, "Re": {"spin": 5, "highest_filled_level_eV": -4.91}}, "energies_eV": [{"distance_Å": 0.4, "r²SCAN": 8239.1, "LDA": 8217.8, "PBE0": 8234.1, "ωB97M-V": 8239.0, "Hartree–Fock": 8249.0, "ZBL": 9064.9, "Kr–C": 7916.3, "Molière": 9581.9}, {"distance_Å": 0.45, "r²SCAN": 5694.7, "LDA": 5678.6, "PBE0": 5691.5, "ωB97M-V": 5695.6, "Hartree–Fock": 5703.1, "ZBL": 6386.8, "Kr–C": 5508.1, "Molière": 6926.9}, {"distance_Å": 0.5, "r²SCAN": 4061.7, "LDA": 4048.3, "PBE0": 4059.4, "ωB97M-V": 4062.8, "Hartree–Fock": 4069.4, "ZBL": 4603.5, "Kr–C": 3919.6, "Molière": 5083.2}, {"distance_Å": 0.6, "r²SCAN": 2218.7, "LDA": 2208.2, "PBE0": 2217.3, "ωB97M-V": 2220.0, "Hartree–Fock": 2227.0, "ZBL": 2521.1, "Kr–C": 2093.2, "Molière": 2826.2}, {"distance_Å": 0.7, "r²SCAN": 1270.2, "LDA": 1261.9, "PBE0": 1269.5, "ωB97M-V": 1271.7, "Hartree–Fock": 1279.0, "ZBL": 1455.7, "Kr–C": 1178.7, "Molière": 1619.3}, {"distance_Å": 0.8, "r²SCAN": 746.0, "LDA": 739.5, "PBE0": 745.7, "ωB97M-V": 747.4, "Hartree–Fock": 753.7, "ZBL": 874.4, "Kr–C": 689.2, "Molière": 947.6}, {"distance_Å": 0.9, "r²SCAN": 454.6, "LDA": 449.4, "PBE0": 454.5, "ωB97M-V": 455.8, "Hartree–Fock": 461.3, "ZBL": 542.2, "Kr–C": 414.0, "Molière": 563.4}, {"distance_Å": 1.0, "r²SCAN": 287.2, "LDA": 282.6, "PBE0": 287.1, "ωB97M-V": 288.1, "Hartree–Fock": 293.5, "MP2": 291.1, "CCSD(T)": 291.6, "ZBL": 345.3, "Kr–C": 253.6, "Molière": 339.2}, {"distance_Å": 1.1, "r²SCAN": 185.6, "LDA": 181.4, "PBE0": 185.6, "ωB97M-V": 186.4, "Hartree–Fock": 192.1, "MP2": 188.7, "CCSD(T)": 189.4, "ZBL": 225.1, "Kr–C": 157.6, "Molière": 206.3}, {"distance_Å": 1.2, "r²SCAN": 121.3, "LDA": 117.4, "PBE0": 121.3, "ωB97M-V": 122.1, "Hartree–Fock": 127.9, "MP2": 123.5, "CCSD(T)": 124.3, "ZBL": 149.9, "Kr–C": 99.1, "Molière": 126.5}, {"distance_Å": 1.3, "r²SCAN": 79.7, "LDA": 76.2, "PBE0": 79.86, "ωB97M-V": 80.49, "Hartree–Fock": 86.28, "MP2": 81.17, "CCSD(T)": 82.08, "ZBL": 101.8, "Kr–C": 62.84, "Molière": 78.12}, {"distance_Å": 1.4, "r²SCAN": 52.53, "LDA": 49.63, "PBE0": 52.98, "ωB97M-V": 53.54, "Hartree–Fock": 59.08, "MP2": 53.66, "CCSD(T)": 54.53, "ZBL": 70.28, "Kr–C": 40.13, "Molière": 48.52}, {"distance_Å": 1.5, "r²SCAN": 34.38, "LDA": 31.85, "PBE0": 34.89, "ωB97M-V": 35.47, "Hartree–Fock": 40.14, "MP2": 35.14, "CCSD(T)": 36.02, "ZBL": 49.3, "Kr–C": 25.78, "Molière": 30.3}, {"distance_Å": 1.6, "r²SCAN": 22.12, "LDA": 19.9, "PBE0": 22.53, "ωB97M-V": 23.4, "Hartree–Fock": 27.02, "MP2": 23.25, "CCSD(T)": 23.62, "ZBL": 35.08, "Kr–C": 16.64, "Molière": 19.0}, {"distance_Å": 1.8, "r²SCAN": 7.681, "LDA": 5.925, "PBE0": 8.093, "ωB97M-V": 8.638, "Hartree–Fock": 12.11, "MP2": 8.846, "CCSD(T)": 8.758, "ZBL": 18.41, "Kr–C": 7.015, "Molière": 7.558}, {"distance_Å": 2.0, "r²SCAN": 0.981, "LDA": -0.365, "PBE0": 1.431, "ωB97M-V": 2.108, "Hartree–Fock": 4.864, "MP2": 2.375, "CCSD(T)": 2.011, "ZBL": 10.03, "Kr–C": 2.996, "Molière": 3.044}, {"distance_Å": 2.2, "r²SCAN": -1.763, "LDA": -2.919, "PBE0": -1.315, "ωB97M-V": -0.572, "Hartree–Fock": 1.447, "MP2": -0.301, "CCSD(T)": -0.798, "ZBL": 5.63, "Kr–C": 1.293, "Molière": 1.238}, {"distance_Å": 2.4, "r²SCAN": -2.641, "LDA": -3.611, "PBE0": -2.205, "ωB97M-V": -1.437, "Hartree–Fock": -0.101, "MP2": -1.237, "CCSD(T)": -1.717, "ZBL": 3.227, "Kr–C": 0.563, "Molière": 0.508}], "closest_approach": {"about": "The turning point of a head-on collision with that energy in the centre-of-mass frame, by interpolating each method's energies.", "values": [{"energy_eV": 1, "distance_Å": {"r²SCAN": 1.999, "LDA": 1.939, "PBE0": 2.022, "ωB97M-V": 2.061, "Hartree–Fock": 2.235, "MP2": 2.079, "CCSD(T)": 2.052, "ZBL": 2.839, "Kr–C": 2.262, "Molière": 2.248}, "formulas'_errors_in_%_of_r²SCAN's_distance": {"ZBL": 42.0, "Kr–C": 13.1, "Molière": 12.4}, "of_the_methods_but_Hartree–Fock": {"spread_in_%_of_r²SCAN's_distance": 7.0, "against_ZBL": "all stop the atoms closer together"}}, {"energy_eV": 3, "distance_Å": {"r²SCAN": 1.919, "LDA": 1.873, "PBE0": 1.935, "ωB97M-V": 1.96, "Hartree–Fock": 2.094, "MP2": 1.971, "CCSD(T)": 1.957, "ZBL": 2.427, "Kr–C": 2.0, "Molière": 2.003}, "formulas'_errors_in_%_of_r²SCAN's_distance": {"ZBL": 26.4, "Kr–C": 4.2, "Molière": 4.4}, "of_the_methods_but_Hartree–Fock": {"spread_in_%_of_r²SCAN's_distance": 5.1, "against_ZBL": "all stop the atoms closer together"}}, {"energy_eV": 10, "distance_Å": {"r²SCAN": 1.756, "LDA": 1.724, "PBE0": 1.763, "ωB97M-V": 1.773, "Hartree–Fock": 1.845, "MP2": 1.777, "CCSD(T)": 1.776, "ZBL": 2.001, "Kr–C": 1.717, "Molière": 1.739}, "formulas'_errors_in_%_of_r²SCAN's_distance": {"ZBL": 14.0, "Kr–C": -2.2, "Molière": -0.9}, "of_the_methods_but_Hartree–Fock": {"spread_in_%_of_r²SCAN's_distance": 3.0, "against_ZBL": "all stop the atoms closer together"}}, {"energy_eV": 30, "distance_Å": {"r²SCAN": 1.532, "LDA": 1.513, "PBE0": 1.535, "ωB97M-V": 1.541, "Hartree–Fock": 1.574, "MP2": 1.539, "CCSD(T)": 1.544, "ZBL": 1.647, "Kr–C": 1.466, "Molière": 1.502}, "formulas'_errors_in_%_of_r²SCAN's_distance": {"ZBL": 7.5, "Kr–C": -4.3, "Molière": -1.9}, "of_the_methods_but_Hartree–Fock": {"spread_in_%_of_r²SCAN's_distance": 2.0, "against_ZBL": "all stop the atoms closer together"}}, {"energy_eV": 100, "distance_Å": {"r²SCAN": 1.246, "LDA": 1.237, "PBE0": 1.246, "ωB97M-V": 1.248, "Hartree–Fock": 1.262, "MP2": 1.25, "CCSD(T)": 1.252, "ZBL": 1.305, "Kr–C": 1.198, "Molière": 1.249}, "formulas'_errors_in_%_of_r²SCAN's_distance": {"ZBL": 4.7, "Kr–C": -3.8, "Molière": 0.2}, "of_the_methods_but_Hartree–Fock": {"spread_in_%_of_r²SCAN's_distance": 1.2, "against_ZBL": "all stop the atoms closer together"}}, {"energy_eV": 300, "distance_Å": {"r²SCAN": 0.99, "LDA": 0.987, "PBE0": 0.99, "ωB97M-V": 0.991, "Hartree–Fock": 0.995, "ZBL": 1.032, "Kr–C": 0.965, "Molière": 1.025}, "formulas'_errors_in_%_of_r²SCAN's_distance": {"ZBL": 4.2, "Kr–C": -2.5, "Molière": 3.5}, "of_the_methods_but_Hartree–Fock": {"spread_in_%_of_r²SCAN's_distance": 0.4, "against_ZBL": "all stop the atoms closer together"}}, {"energy_eV": 1000, "distance_Å": {"r²SCAN": 0.744, "LDA": 0.743, "PBE0": 0.744, "ωB97M-V": 0.745, "Hartree–Fock": 0.746, "ZBL": 0.773, "Kr–C": 0.73, "Molière": 0.79}, "formulas'_errors_in_%_of_r²SCAN's_distance": {"ZBL": 3.9, "Kr–C": -1.9, "Molière": 6.1}, "of_the_methods_but_Hartree–Fock": {"spread_in_%_of_r²SCAN's_distance": 0.2, "against_ZBL": "all stop the atoms closer together"}}, {"energy_eV": 3000, "distance_Å": {"r²SCAN": 0.549, "LDA": 0.548, "PBE0": 0.549, "ωB97M-V": 0.549, "Hartree–Fock": 0.549, "ZBL": 0.57, "Kr–C": 0.541, "Molière": 0.59}, "formulas'_errors_in_%_of_r²SCAN's_distance": {"ZBL": 3.9, "Kr–C": -1.3, "Molière": 7.5}, "of_the_methods_but_Hartree–Fock": {"spread_in_%_of_r²SCAN's_distance": 0.1, "against_ZBL": "all stop the atoms closer together"}}]}, "momentum_transfer_cross_section": {"about": "The classical scattering integral of 1 − cos θ over the impact area, at that energy in the centre-of-mass frame, by our own quadrature. A calculated curve counts only where it's positive, so the pair's attraction is left out. The nuclear stopping is the energy that the moving atom loses to one at rest, integrated over the impact area, and so is that area times half its loss in a head-on collision. It's for the elements' mean masses, and leaves out electronic stopping.", "values": [{"energy_eV": 100, "area_Å²": {"r²SCAN": 5.6, "LDA": 5.51, "PBE0": 5.61, "ωB97M-V": 5.63, "Hartree–Fock": 5.78, "MP2": 5.63, "CCSD(T)": 5.66, "ZBL": 6.13, "Kr–C": 5.08, "Molière": 5.46}, "formulas'_errors_in_%_of_r²SCAN's_area": {"ZBL": 9.4, "Kr–C": -9.3, "Molière": -2.7}, "nuclear_stopping": {"Sn on Re": {"energy_in_the_laboratory_eV": 164, "eV_Å²": {"r²SCAN": 436.0, "ZBL": 477.0}}, "Re on Sn": {"energy_in_the_laboratory_eV": 257, "eV_Å²": {"r²SCAN": 685.0, "ZBL": 749.0}}}}, {"energy_eV": 300, "area_Å²": {"r²SCAN": 3.62, "LDA": 3.59, "PBE0": 3.62, "ωB97M-V": 3.63, "Hartree–Fock": 3.67, "ZBL": 3.9, "Kr–C": 3.38, "Molière": 3.76}, "formulas'_errors_in_%_of_r²SCAN's_area": {"ZBL": 7.7, "Kr–C": -6.6, "Molière": 3.7}, "nuclear_stopping": {"Sn on Re": {"energy_in_the_laboratory_eV": 491, "eV_Å²": {"r²SCAN": 846.0, "ZBL": 912.0}}, "Re on Sn": {"energy_in_the_laboratory_eV": 771, "eV_Å²": {"r²SCAN": 1330.0, "ZBL": 1430.0}}}}, {"energy_eV": 1000, "area_Å²": {"r²SCAN": 2.08, "LDA": 2.08, "PBE0": 2.08, "ωB97M-V": 2.08, "Hartree–Fock": 2.09, "ZBL": 2.25, "Kr–C": 2.0, "Molière": 2.31}, "formulas'_errors_in_%_of_r²SCAN's_area": {"ZBL": 8.0, "Kr–C": -4.0, "Molière": 11.0}, "nuclear_stopping": {"Sn on Re": {"energy_in_the_laboratory_eV": 1638, "eV_Å²": {"r²SCAN": 1620.0, "ZBL": 1750.0}}, "Re on Sn": {"energy_in_the_laboratory_eV": 2569, "eV_Å²": {"r²SCAN": 2540.0, "ZBL": 2750.0}}}}, {"energy_eV": 3000, "area_Å²": {"r²SCAN": 1.18, "LDA": 1.18, "PBE0": 1.18, "ωB97M-V": 1.18, "Hartree–Fock": 1.18, "ZBL": 1.27, "Kr–C": 1.14, "Molière": 1.35}, "formulas'_errors_in_%_of_r²SCAN's_area": {"ZBL": 7.5, "Kr–C": -3.3, "Molière": 14.6}, "nuclear_stopping": {"Sn on Re": {"energy_in_the_laboratory_eV": 4913, "eV_Å²": {"r²SCAN": 2750.0, "ZBL": 2960.0}}, "Re on Sn": {"energy_in_the_laboratory_eV": 7706, "eV_Å²": {"r²SCAN": 4320.0, "ZBL": 4640.0}}}}]}, "electronic_states": {"about": "In r²SCAN. The screening is the energy as a share of the bare nuclei's repulsion. The spin is the excess of electrons with one spin over those with the other, or 2S. Where S² is well over S(S + 1), the determinant mixes several spin states, and its spin needn't be the true ground state's. Other methods' spins are given where their lowest configuration's differs. A dipole is positive if the second atom's end is. The next configuration's energy is over the lowest's, and is given only where one that was run lies within 1 eV. It has to differ in its numbers of σ, π, δ or φ electrons, or of doubly filled orbitals.", "values": [{"distance_Å": 0.4, "screening": 0.061, "electrons": "44 σ, 50 π, 24 δ, 7 φ", "spin": 3, "S²": 3.76, "highest_filled_level_eV": -4.88, "dipole_D": 0.19, "next_configuration_eV": 0.11, "starts_tried": 20}, {"distance_Å": 0.45, "screening": 0.0475, "electrons": "43 σ, 52 π, 24 δ, 6 φ", "S²": 1.76, "highest_filled_level_eV": -4.5, "dipole_D": 2.79, "next_configuration_eV": 0.58, "starts_tried": 15}, {"distance_Å": 0.5, "screening": 0.0376, "electrons": "44 σ, 52 π, 24 δ, 5 φ", "spin": 3, "S²": 3.76, "highest_filled_level_eV": -4.53, "dipole_D": 1.31, "starts_tried": 16}, {"distance_Å": 0.6, "screening": 0.0247, "electrons": "45 σ, 52 π, 24 δ, 4 φ", "S²": 0.75, "highest_filled_level_eV": -5.87, "dipole_D": 2.86, "starts_tried": 7}, {"distance_Å": 0.7, "screening": 0.0165, "electrons": "45 σ, 52 π, 24 δ, 4 φ", "S²": 0.75, "highest_filled_level_eV": -5.62, "dipole_D": 1.97, "starts_tried": 6}, {"distance_Å": 0.8, "screening": 0.0111, "electrons": "45 σ, 52 π, 24 δ, 4 φ", "S²": 0.75, "highest_filled_level_eV": -5.53, "dipole_D": 1.76, "starts_tried": 6}, {"distance_Å": 0.9, "screening": 0.00758, "electrons": "45 σ, 52 π, 24 δ, 4 φ", "S²": 0.75, "highest_filled_level_eV": -5.6, "dipole_D": 2.12, "starts_tried": 7}, {"screening": 0.00532, "electrons": "45 σ, 52 π, 24 δ, 4 φ", "S²": 0.75, "highest_filled_level_eV": -5.56, "dipole_D": 2.42, "starts_tried": 10}, {"distance_Å": 1.1, "screening": 0.00378, "electrons": "45 σ, 52 π, 24 δ, 4 φ", "S²": 0.76, "highest_filled_level_eV": -5.37, "dipole_D": 2.19, "starts_tried": 12}, {"distance_Å": 1.2, "screening": 0.00269, "electrons": "45 σ, 52 π, 24 δ, 4 φ", "S²": 0.76, "highest_filled_level_eV": -5.19, "dipole_D": 1.71, "starts_tried": 36}, {"distance_Å": 1.3, "screening": 0.00192, "electrons": "45 σ, 52 π, 24 δ, 4 φ", "S²": 0.76, "highest_filled_level_eV": -4.95, "dipole_D": 1.26, "next_configuration_eV": 0.62, "starts_tried": 36}, {"distance_Å": 1.4, "screening": 0.00136, "electrons": "46 σ, 52 π, 23 δ, 4 φ", "S²": 0.84, "highest_filled_level_eV": -4.71, "dipole_D": 0.27, "next_configuration_eV": 0.24, "starts_tried": 42}, {"distance_Å": 1.5, "screening": 0.000955, "electrons": "46 σ, 52 π, 23 δ, 4 φ", "S²": 1.04, "highest_filled_level_eV": -4.66, "dipole_D": -0.3, "spin_in_other_methods": {"Hartree–Fock": 3}, "next_configuration_eV": 0.36, "starts_tried": 47}, {"distance_Å": 1.6, "screening": 0.000655, "electrons": "47 σ, 52 π, 22 δ, 4 φ", "spin": 3, "S²": 3.8, "highest_filled_level_eV": -4.36, "dipole_D": -0.2, "spin_in_other_methods": {"Hartree–Fock": 5}, "next_configuration_eV": 0.12, "starts_tried": 42}, {"distance_Å": 1.8, "screening": 0.000256, "electrons": "47 σ, 52 π, 22 δ, 4 φ", "spin": 3, "S²": 3.79, "highest_filled_level_eV": -4.51, "dipole_D": 0.52, "next_configuration_eV": 0.78, "starts_tried": 34}, {"distance_Å": 2.0, "screening": 3.63e-05, "electrons": "47 σ, 52 π, 22 δ, 4 φ", "spin": 3, "S²": 3.84, "highest_filled_level_eV": -4.78, "dipole_D": 1.34, "starts_tried": 33}, {"distance_Å": 2.2, "screening": -7.18e-05, "electrons": "47 σ, 52 π, 22 δ, 4 φ", "spin": 3, "S²": 4.01, "highest_filled_level_eV": -5.04, "dipole_D": 1.55, "starts_tried": 30}, {"distance_Å": 2.4, "screening": -0.000117, "electrons": "47 σ, 52 π, 22 δ, 4 φ", "spin": 3, "S²": 4.38, "highest_filled_level_eV": -4.93, "dipole_D": 1.62, "starts_tried": 30}]}, "convergence_with_the_basis": [{"distance_Å": 0.6, "r²SCAN_eV": {"double_zeta": 2244.5, "triple_zeta": 2218.7, "quadruple_zeta": 2211.1}, "triple_over_quadruple_in_%": 0.3}, {"distance_Å": 1.0, "r²SCAN_eV": {"double_zeta": 293.5, "triple_zeta": 287.2, "quadruple_zeta": 285.3}, "triple_over_quadruple_in_%": 0.7}, {"distance_Å": 1.5, "r²SCAN_eV": {"double_zeta": 35.1, "triple_zeta": 34.38, "quadruple_zeta": 34.11}, "triple_over_quadruple_in_%": 0.8}, {"distance_Å": 1.8, "r²SCAN_eV": {"double_zeta": 7.835, "triple_zeta": 7.681, "quadruple_zeta": 7.613}, "triple_over_quadruple_in_%": 0.9}], "against_VASP": {"about": "How close VASP's PAW files can come. These are other runs than those above: r²SCAN without spin and with Fermi smearing of 0.3 eV, for the pair and its atoms, so that both codes treat spin and occupations alike. The values are free energies. VASP had its PBE-made files, a cubic box of 11 Å and the stated cutoff. Its error is against PySCF with all electrons, and includes those of its frozen cores, its overlapping spheres, its cutoff and its box, and that of PySCF's basis. The box's reached 3.5% in tests with Cs, at 3 eV. VASP's error is given as a percentage only where the all-electron repulsion is over 3 eV. A null is a run that didn't converge or finish, as VASP's may not where its spheres overlap far.", "values": [{"distance_Å": 1.1, "all_electrons_eV": 182.7, "VASP_eV": {"Sn and Re at 400 eV": 52.64, "Sn_d and Re_pv at 400 eV": 132.2, "Sn_sv_GW and Re_sv_GW at 900 eV": 202.0}, "error_in_%": {"Sn and Re at 400 eV": -71.2, "Sn_d and Re_pv at 400 eV": -27.6, "Sn_sv_GW and Re_sv_GW at 900 eV": 10.6}}, {"distance_Å": 1.2, "all_electrons_eV": 118.3, "VASP_eV": {"Sn and Re at 400 eV": 39.42, "Sn_d and Re_pv at 400 eV": 87.98, "Sn_sv_GW and Re_sv_GW at 900 eV": 126.4}, "error_in_%": {"Sn and Re at 400 eV": -66.7, "Sn_d and Re_pv at 400 eV": -25.6, "Sn_sv_GW and Re_sv_GW at 900 eV": 6.9}}, {"distance_Å": 1.3, "all_electrons_eV": 76.61, "VASP_eV": {"Sn and Re at 400 eV": 29.01, "Sn_d and Re_pv at 400 eV": 58.91, "Sn_sv_GW and Re_sv_GW at 900 eV": 79.72}, "error_in_%": {"Sn and Re at 400 eV": -62.1, "Sn_d and Re_pv at 400 eV": -23.1, "Sn_sv_GW and Re_sv_GW at 900 eV": 4.1}}, {"distance_Å": 1.4, "all_electrons_eV": 49.42, "VASP_eV": {"Sn and Re at 400 eV": 21.0, "Sn_d and Re_pv at 400 eV": 39.37, "Sn_sv_GW and Re_sv_GW at 900 eV": 50.49}, "error_in_%": {"Sn and Re at 400 eV": -57.5, "Sn_d and Re_pv at 400 eV": -20.3, "Sn_sv_GW and Re_sv_GW at 900 eV": 2.2}}, {"distance_Å": 1.5, "all_electrons_eV": 31.51, "VASP_eV": {"Sn and Re at 400 eV": 14.81, "Sn_d and Re_pv at 400 eV": 26.05, "Sn_sv_GW and Re_sv_GW at 900 eV": 31.89}, "error_in_%": {"Sn and Re at 400 eV": -53.0, "Sn_d and Re_pv at 400 eV": -17.3, "Sn_sv_GW and Re_sv_GW at 900 eV": 1.2}}, {"distance_Å": 1.6, "all_electrons_eV": 19.53, "VASP_eV": {"Sn and Re at 400 eV": 9.917, "Sn_d and Re_pv at 400 eV": 16.78, "Sn_sv_GW and Re_sv_GW at 900 eV": 19.69}, "error_in_%": {"Sn and Re at 400 eV": -49.2, "Sn_d and Re_pv at 400 eV": -14.1, "Sn_sv_GW and Re_sv_GW at 900 eV": 0.8}}, {"distance_Å": 1.8, "all_electrons_eV": 5.607, "VASP_eV": {"Sn and Re at 400 eV": 2.739, "Sn_d and Re_pv at 400 eV": 5.204, "Sn_sv_GW and Re_sv_GW at 900 eV": 5.634}, "error_in_%": {"Sn and Re at 400 eV": -51.1, "Sn_d and Re_pv at 400 eV": -7.2, "Sn_sv_GW and Re_sv_GW at 900 eV": 0.5}}, {"distance_Å": 2.0, "all_electrons_eV": -0.759, "VASP_eV": {"Sn and Re at 400 eV": -1.53, "Sn_d and Re_pv at 400 eV": -0.751, "Sn_sv_GW and Re_sv_GW at 900 eV": -0.772}}, {"distance_Å": 2.2, "all_electrons_eV": -3.325, "VASP_eV": {"Sn and Re at 400 eV": -3.535, "Sn_d and Re_pv at 400 eV": -3.311, "Sn_sv_GW and Re_sv_GW at 900 eV": -3.337}}, {"distance_Å": 2.4, "all_electrons_eV": -4.049, "VASP_eV": {"Sn and Re at 400 eV": -4.112, "Sn_d and Re_pv at 400 eV": -4.04, "Sn_sv_GW and Re_sv_GW at 900 eV": -4.051}}]}, "run_times": ["a free atom's levels in PySCF, in r²SCAN and then Hartree–Fock, to choose its frozen core, 2 runs (1 atoms): 9 to 19 s each on 16 vCPUs (AMD EPYC).", "all-electron runs of a free atom in PySCF: a search of its configurations in r²SCAN, and then LDA, PBE0, ωB97M-V, Hartree–Fock, MP2 and CCSD(T), 2 runs (1 atoms): 31 to 161 s each on 16 vCPUs (AMD EPYC).", "all-electron runs of the pair at each distance in PySCF: a search of its configurations in r²SCAN, and then LDA, PBE0, ωB97M-V, Hartree–Fock, MP2 and CCSD(T) (2 atoms): 7,382 s on 32 vCPUs (AMD EPYC).", "a search of the pair's configurations, in all-electron Hartree–Fock in PySCF (2 atoms): 5,836 s on 32 vCPUs (Intel Xeon).", "all-electron runs of a free atom in PySCF, from each high-spin filling of its s and d orbitals: r²SCAN, LDA, PBE0, ωB97M-V, Hartree–Fock, MP2 and CCSD(T) (1 atoms): 150 s on 16 vCPUs (AMD EPYC).", "all-electron r²SCAN single points without spin in PySCF, of the pair and its atoms (2 atoms): 686 s on 16 vCPUs (Intel Xeon)."]}